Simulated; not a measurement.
{"formula": "Pt4Ag", "space_group": "R-3m", "property": "plasma frequency and Fermi velocity", "method": {"name": "r²SCAN", "program": "The DFT code and BoltzTraP2 26.3.1", "known_error": "In our tests on 28 metals, its plasma frequencies missed the measured ones by 13% in the median and were mostly too high, most of all in the magnets Fe and FeSn, at 1.7 and 2.6 times the measured."}, "notes": ["BoltzTraP2 interpolated the bands from 299 irreducible k-points. The sums over the Fermi surface are at 300 K, without spin–orbit coupling. The plasma frequency is Drude's, unscreened. All electrons are taken to have one mean free path λ, which isn't calculated. Correlations that make electrons heavier are left out."], "structure": {"cell": {"a": 2.771, "c": 35.138}, "sites": [["Pt", "6c", 0, 0, 0.1995], ["Pt", "6c", 0, 0, 0.4012], ["Ag", "3a", 0, 0, 0]], "relaxed_in": "r²SCAN", "starting_structure": "a calculated one from the Materials Project"}, "values": {"plasma_frequency_eV": 6.62, "rms_fermi_velocity_1e5_m_per_s": 4.52, "resistivity_times_mean_free_path_1e-16_ohm_m2": 6.06, "lowest_plasma_frequency_eV": 4.65, "highest_plasma_frequency_eV": 7.41, "resistivity_times_mean_free_path_along_best_axis_1e-16_ohm_m2": 4.84, "resistivity_times_mean_free_path_along_worst_axis_1e-16_ohm_m2": 12.2}, "ground_state": {"method": "r²SCAN", "program": "dft", "energy_above_hull_meV_per_atom": 24, "magnetic_order": "none"}, "notes_on_the_results": {"notes": ["The plasma frequency is 7.41 eV in the ab plane and 4.65 along c, with a root mean square of 6.62. On their own k-mesh, these sums have 1.28 states per eV and atom at the Fermi level.", "The resistivity times λ is 4.84 × 10⁻¹⁶ Ω m² in the ab plane and 12.2 along c, with a harmonic mean of 6.06."]}, "run_times": {"this_property": ["r²SCAN single point with band energies, 3 runs (5 atoms, 675 k-points): from 12 s (bands at 132 k-points) to 18 s (bands at 320 k-points) on 4 vCPUs (AMD EPYC), summing to 48 s.", "BoltzTraP2, band interpolation and Boltzmann transport, 2 runs (5 atoms, 11 bands): 20 s (132 irreducible k-points) and 22 s (299 irreducible k-points) on 4 vCPUs (AMD EPYC).", "Together these used 6.0 vCPU-minutes."]}}